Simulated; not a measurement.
{"formula": "NiZnGe", "space_group": "F-43m", "property": "orbital make-up of the electronic states", "method": {"name": "r²SCAN, with Löwdin's projections of the states", "program": "our DFT code", "known_error": "In our tests on 61 crystals, our DFT code and VASP agreed within 0.05 eV on a centre and 1 point on a share nine times in ten, but another choice of orbitals often changes a share by 10 to 60% of itself, and typically moves a centre by 0.1 eV, or by 0.3 for an early metal's d and 0.7 for a metal's p."}, "notes": ["Our DFT code projects the states on free atoms' orbitals, made orthogonal by Löwdin's method, and our own script averages over energy, so counts and shares are approximate.", "A shell's centre is the mean energy of the middle 80% of its filled states, over all its element's atoms, and its marks are the means around their 10% and 90% points. Its count includes its share of the bonds, so a formally empty shell has one too.", "In our tests against measurement (in arXiv:1505.05245 and arXiv:2007.11150), r²SCAN put the d states of Zn and Cd 1.6 to 3.2 eV too high.", "Energies are from the Fermi level, and states are counted down to −12 eV, or −17 for Zn 3d, Ge 4s and Ge 4p. A shell may have gaps between its marks, so its centre is a mean and needn't be a level. Weight in a distant band can pull a mark far out, and the centre too.", "Densities of states are of both spins, and are converged to about 5%, except beside narrow peaks and in dips. Those at the Fermi level are averaged over about 0.1 eV, so beside a steep edge they take in its tail.", "The rest of the states lies in shells that aren't named, such as most elements' outer s, or in no orbital, as between the atoms. Most metals' empty p shells aren't projected on, so their neighbours' counts and shares take in part of that weight."], "caution": "The crystal's structure or ground state is in some doubt; see the notes after the results.", "structure": {"cell": {"a": 5.592}, "sites": [["Ni", "4a", 0, 0, 0], ["Zn", "4c", 0.25, 0.25, 0.25], ["Ge", "4d", 0.75, 0.75, 0.75]], "relaxed_in": "r²SCAN", "starting_structure": "a calculated one from the Open Quantum Materials Database"}, "values": {"filled_shells": {"Ni 3d": {"electrons_per_atom": 9.0, "centre_eV": -2.14, "lower_mark_eV": -3.7, "upper_mark_eV": -1.0}, "Zn 3d": {"electrons_per_atom": 10.0, "centre_eV": -7.38, "lower_mark_eV": -7.6, "upper_mark_eV": -6.9}, "Ge 4s": {"electrons_per_atom": 1.6, "centre_eV": -8.86, "lower_mark_eV": -10.8, "upper_mark_eV": -3.8}, "Ge 4p": {"electrons_per_atom": 3.3, "centre_eV": -3.53, "lower_mark_eV": -6.9, "upper_mark_eV": -0.7}}, "states_at_the_fermi_level_per_eV_per_atom": 0.42, "mean_states_per_eV_per_atom_in_ranges_from_the_fermi_level": {"−1.5 to 0 eV": 0.59, "−0.3 to 0 eV": 0.45, "0 to 0.3 eV": 0.39, "0 to 1.5 eV": 0.32}, "shares_at_the_fermi_level_percent": {"Ge 4p": 40, "Ni 3d": 38, "Ge 4s": 4, "Zn 3d": 1, "the rest": 16}, "states_at_the_fermi_level_per_eV_per_atom_of_its_element": {"Ni 3d": 0.47, "Zn 3d": 0.018, "Ge 4s": 0.054, "Ge 4p": 0.5}}, "ground_state": {"method": "r²SCAN", "program": "our DFT code", "energy_above_hull_meV_per_atom": 49, "magnetic_order": "none"}, "notes_on_the_results": {"notes": ["Within 1.5 eV of the Fermi level the density of states, per eV and atom and averaged over about 0.1 eV, is highest (0.75) at −1.30 eV. Within 1.5 eV of the Fermi level it is lowest (0.23) at the upper end of that range.", "The remaining notes are on the crystal's structure and ground state.", "Another structure of this formula, one built by analogy with a form of MgNiGe, in space group Pnma, lies 29 meV per atom below the crystal."]}, "run_times": {"this_property": ["Our DFT code, r²SCAN single point with density of states (3 atoms, 11×11×11 k-mesh, 20×20×20 k-mesh for the density of states): 14 s on 4 vCPUs (Intel Xeon)."]}}